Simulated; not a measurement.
{"formula": "Bi2ZnB2O7", "space_group": "Pba2", "property": "relaxed structure and formation energy", "method": {"name": "r²SCAN", "program": "dft", "known_error": "On oxides and halides in our tests, it missed measured formation enthalpies by 0.07 eV per atom and volumes by 1% on average. Its competing phases and elements may have used one too. Put on one zero, their energies agreed within 0.13 meV per atom in nine of ten, but about one magnetic run in fifty ended in another state."}, "notes": ["A learned potential took the relaxation's first steps, and DFT finished it. No distortion of lower symmetry was looked for, except any that an order of spins or orbitals brings, so the crystal may be unstable against one.", "The values with spin–orbit coupling rest on a further run, with no atom moved. All the others leave it out. In our tests on four compounds of Pb, formation energies lay 0.12 eV per atom below measured enthalpies on average without the coupling, and 0.03 below with it.", "The hull is built from a list of measured and predicted phases of these elements, in the same method. Most of those were relaxed by a learned potential and then loosely by DFT, which in a few left the potential's cell as it was.", "Without spin–orbit coupling, which lowers free atoms of Tl, Pb, Bi and Po, the cohesive energy is too high.", "A label such as Bi1 counts that element's sites, in the structure's order.", "Our list of phases has no other structure of this formula, so none was compared.", "With spin–orbit coupling a gap in r²SCAN is usually too narrow, so it needn't be nearer the real one than the gap without."], "caution": "Some of these results are doubtful; see the notes after them.", "values": {"formation_energy_eV_per_atom": -1.937, "energy_above_hull_meV_per_atom": 0, "cohesive_energy_eV_per_atom": 5.13, "band_gap_eV": 2.96, "gap_is_direct": false, "least_direct_gap_eV": 3.15, "density_g_per_cm3": 7.01, "volume_Å3_per_atom": 12.18, "magnetic_order": "none", "formation_energy_with_spin_orbit_eV_per_atom": -1.858, "band_gap_with_spin_orbit_eV": 2.68, "least_direct_gap_with_spin_orbit_eV": 2.88, "dimensions_of_bonding": 3, "is_polar": true, "nearest_neighbours_Å": {"B–O": 1.35, "Zn–O": 1.93, "Bi–O": 2.15}, "neighbours": {"Bi1": "6 O at 2.15 to 2.78 Å [2 more O at 3.07 to 3.11 Å]", "Bi2": "6 O at 2.17 to 2.68 Å [2 more O at 3.14 to 3.22 Å]", "Zn": "4 O (1 at 1.93, 2 at 1.94 and 1 at 1.95 Å) [ZnO₄ tetrahedron, angles 103 to 120°]", "B1": "4 O at 1.46 to 1.51 Å", "B2": "3 O (2 at 1.35 and 1 at 1.41 Å)", "O1 and O2": "2 B at 1.41 to 1.48 Å (129 to 145° apart) and 2 Bi at 2.68 to 2.78 Å", "O3 and O6": "1 B at 1.35 to 1.46 Å and 2 Bi at 2.28 to 2.51 Å", "O4": "1 B at 1.50 Å, 1 Zn at 1.94 Å (B–O–Zn 125°) and 1 Bi at 2.17 Å", "O5": "1 B at 1.51 Å, 1 Zn at 1.94 Å (B–O–Zn 122°) and 2 Bi at 2.25 and 2.70 Å", "O7": "1 B at 1.35 Å, 1 Zn at 1.95 Å (B–O–Zn 120°) and 1 Bi at 2.53 Å", "O8": "1 Zn at 1.93 Å and 2 Bi at 2.15 and 2.17 Å"}, "shortest_distances_of_other_pairs_Å": {"Bi–B": 3.04, "Bi–Zn": 3.52, "Bi–Bi": 3.71}, "lowest_mixture_of_other_formulas": [{"formula": "Bi4O3(BO3)2", "space_group": "P2_1/c", "share_of_atoms": 0.625, "formation_energy_eV_per_atom": -1.764, "structure_is_from": "the Materials Project"}, {"formula": "Zn4B6O13", "space_group": "I-43m", "share_of_atoms": 0.319, "formation_energy_eV_per_atom": -2.308, "structure_is_from": "the Materials Project"}, {"formula": "ZnO", "space_group": "P6_3mc", "share_of_atoms": 0.056, "formation_energy_eV_per_atom": -1.636, "structure_is_from": "the Materials Project"}], "energy_above_that_mixture_meV_per_atom": -6}, "measured": ["Measured at an unlisted temperature: a = 10.823 Å, b = 11.016 Å and c = 4.884 Å (Li et al., Crystal Growth & Design, 2009; COD 4509555). The relaxed volume is 0.4% larger. In the measured cell, the relaxed fractional coordinates put every atom within 0.06 Å of its measured place.", "Measured on Bi2ZnOB2O6 (phase not stated): band gap 3.03 eV.", "Measured: density 7.036 g/cm³ (orthorhombic, single crystal).", "Measured: volume 12.13 Å³/atom (293 K, diffraction)."], "structure": {"cell": {"a": 10.832, "b": 11.007, "c": 4.903}, "sites": [["Bi", "4c", 0.0155, 0.1873, 0], ["Bi", "4c", 0.1801, 0.5326, -0.0025], ["Zn", "4c", 0.241, 0.2597, 0.5087], ["B", "4c", 0.0151, 0.6271, 0.4552], ["B", "4c", 0.1158, 0.9801, 0.495], ["O", "2a", 0, 0, 0.6196], ["O", "2b", 0, 0.5, 0.3651], ["O", "4c", 0.0214, 0.6411, 0.751], ["O", "4c", 0.086, 0.298, 0.3315], ["O", "4c", 0.1306, 0.672, 0.3134], ["O", "4c", 0.1346, 0.0233, 0.2399], ["O", "4c", 0.198, 0.9157, 0.6429], ["O", "4c", 0.2, 0.175, 0.8421]], "relaxed_in": "r²SCAN", "before_relaxation": {"source": "a measured one from the Crystallography Open Database", "space_group": "Pba2", "cell": {"a": 10.823, "b": 11.016, "c": 4.884}, "sites": [["Bi", "4c", 0.0155, 0.1881, 0], ["Bi", "4c", 0.1813, 0.5331, 0.002], ["Zn", "4c", 0.2403, 0.2593, 0.5101], ["B", "4c", 0.0143, 0.626, 0.4534], ["B", "4c", 0.1162, 0.9792, 0.4934], ["O", "2a", 0, 0, 0.6204], ["O", "2b", 0, 0.5, 0.3654], ["O", "4c", 0.0214, 0.6423, 0.7556], ["O", "4c", 0.0863, 0.3003, 0.3263], ["O", "4c", 0.1303, 0.672, 0.3135], ["O", "4c", 0.1362, 0.0229, 0.2442], ["O", "4c", 0.1957, 0.912, 0.6478], ["O", "4c", 0.1997, 0.1749, 0.8457]]}}, "notes_on_the_results": {"notes": ["Its formula gives only the ratio of its atoms. Judged by their distances, some form B2O7 and B2O5 groups.", "Through its 6 O, each Bi shares edges with 2 Bi and 1 B, and corners with 1 Bi (Bi–O–Bi 95 to 96°), 3 Zn and 4 B. Through its 4 O, Zn shares corners with 6 Bi and 3 B. Through its 4 O, B1 shares edges with 2 Bi, and corners with 3 Bi, 2 Zn and 1 B (B–O–B 145°). Through its 3 O, B2 shares corners with 5 Bi, 1 Zn and 1 B (B–O–B 129°).", "The formation energy is relative to rhombohedral Bi, hcp Zn, α-rhombohedral B and O₂ molecules.", "The relaxed crystal is itself among the listed phases, one from the Materials Project, and the Materials Project or the COD lists a sample in its space group.", "No moments survive from a start with parallel spins.", "The band gap is indirect, from Γ to the zone-boundary point k = (0, 0, 0.5). The least direct gap lies at the zone-boundary point k = (0, 0, 0.5). Here k is in the reciprocal axes of the conventional cell.", "Its band edges weren't searched for again with spin–orbit coupling, so its gap with that may be too wide.", "Without spin–orbit coupling, a wide gap in r²SCAN of an oxide of Bi is typically within about 10% of the measured edge of absorption."]}, "run_times": {"relaxation_and_ground_state": ["The learned potential PET-MAD, first guess at the structure, which DFT may not use (48 atoms): 22 s on 4 vCPUs (AMD EPYC).", "r²SCAN single point, 2 runs (48 atoms): 30 s (16 k-points, spin-polarised) and 36 s (72 k-points) on 16 vCPUs (Intel Xeon).", "r²SCAN single point (48 atoms, 12 k-points): 27 s on 4 vCPUs (AMD EPYC).", "r²SCAN relaxation (48 atoms, 16 k-points, 6 steps): 63 s on 16 vCPUs (Intel Xeon).", "r²SCAN single point with band energies, 2 runs (48 atoms, 16 k-points): 13 s (bands at 16 k-points) and 38 s (bands at 54 k-points) on 16 vCPUs.", "r²SCAN+SOC single point with band energies (48 atoms, 12 k-points, bands at 13 k-points): 72 s on 16 vCPUs (AMD EPYC).", "Together these used 70 vCPU-minutes."]}}